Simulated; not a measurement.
{"formula": "YCoH4", "space_group": "Cmcm", "property": "effective masses", "method": {"name": "r²SCAN without spin–orbit coupling or phonons, as the bare bands' conductivity masses, averaged over each edge's carriers at 300 K", "program": "The DFT code and BoltzTraP2 26.3.1", "known_error": "We have no test on magnets, whose masses depend strongly on the functional."}, "notes": ["A carrier's mass is the harmonic mean over directions.", "The distance to the next band is the least at one k-point, among the states within 0.1 eV of the edge.", "The masses are averaged over magnetic domains.", "The moments are held in their order, which a real crystal may have lost at 300 K. Another order, even of nearly the same energy, can halve or double a heavy mass.", "The remaining notes are on the crystal's structure and ground state.", "A non-collinear magnetic order, of which none was calculated, may be lower.", "r²SCAN can choose the wrong magnetic order, or give one to a crystal that really has none."], "caution": "Some of these results are doubtful; see the notes after them.", "structure": {"cell": {"a": 3.582, "b": 11.611, "c": 4.742}, "sites": [["Y", "4c", 0, 0.3663, 0.25], ["Co", "4c", 0, 0.0965, 0.25], ["H", "4a", 0, 0, 0], ["H", "4c", 0, 0.5918, 0.25], ["H", "8f", 0, 0.193, 0.0007]], "relaxed_in": "r²SCAN", "starting_structure": "a calculated one from the Alexandria database"}, "values": {"electron_mass_mₑ": 1.3, "electron_masses_by_direction_mₑ": {"along c": 0.97, "along a": 1.1, "along b": 2.6}, "electron_density_of_states_mass_mₑ": 1.3, "effective_density_of_conduction_states_at_300_K_per_cm3": 3.6e+19, "distance_to_the_next_conduction_band_of_its_spin_eV": 0.31, "hole_mass_mₑ": 0.31, "hole_masses_by_direction_mₑ": {"along c": 0.19, "along a": 0.43, "along b": 0.44}, "hole_density_of_states_mass_mₑ": 0.31, "effective_density_of_valence_states_at_300_K_per_cm3": 4.4e+18, "distance_to_the_next_valence_band_of_its_spin_eV": 1.41}, "ground_state": {"method": "r²SCAN", "program": "dft", "energy_above_hull_meV_per_atom": 0, "magnetic_order": "antiferromagnetic"}, "notes_on_the_results": {"notes": ["The gap of these bands, 0.11 eV, is well under HSE06's, 1.17, but HSE06 can overstate the gaps of such compounds, so either may be the nearer.", "The real crystal may be a metal, without these band edges.", "The magnetic cell is twice as large as the crystal's primitive cell. That folds the bands, so the next band can be the same one, brought from another wavevector.", "The remaining notes are on the crystal's structure and ground state.", "Calculated moments can open a gap as narrow as this crystal's in one that is really a metal, as r²SCAN's do in TaSe₂, though a real gap may also be wider."]}, "run_times": {"this_property": ["r²SCAN single point with band energies, 5 runs (24 atoms, 200 k-points, spin-polarised): from 13 s (bands at 251 k-points) to 32 s (bands at 320 k-points) on 16 vCPUs, summing to 1.8 min.", "BoltzTraP2, band interpolation and Boltzmann transport (24 atoms, 10 bands, 585 irreducible k-points): 7 s on 4 vCPUs (Intel Xeon).", "Together these used 28 vCPU-minutes."]}}